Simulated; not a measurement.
{"formula": "Y3PdCu3", "space_group": "Imm2", "property": "optical response and colour of a metal", "method": {"name": "r²SCAN", "program": "dft", "known_error": "In our tests on 21 metals, its reflectance near 633 nm missed the measured one by 4 percentage points in the median, but by 19 to 28 in copper, TiN and AuAl₂, and in an earlier test by 38 in VN."}, "notes": ["The spectrum is that of independent particles, without local fields or spin–orbit coupling. The free electrons' damping isn't calculated, but taken as 0.1 eV. The transitions between bands are smeared by 0.1 eV, and their lifetimes, which would smooth peaks and dips, are left out.", "A reflectance is a flat surface's at normal incidence, and the colour is that of its mirror reflection in daylight. They and ε are means over polarisations. The film is free-standing and has that mean ε, and the sunlight is AM1.5G. The sphere is far smaller than the wavelength, and a value for a range is a mean over photon energy.", "r²SCAN puts the filled d bands of Cu too high, so any transitions from them begin too low, in a true metal by some tenths of an eV.", "The lowest plasmon is taken as the first energy at which ε₁ rises through zero with an ε₂ under 2, or under 5 if that zero is sharp. The strongest peak of energy loss can lie far higher."], "values": {"unscreened_plasma_energy_of_free_electrons_eV": 3.84, "least_unscreened_plasma_energy_over_polarisations_eV": 3.57, "polarisation_of_plasmon_and_onset": "along b", "lowest_plasmon_eV": 6.09, "interband_onset_eV": null, "reflectance_percent": {"450 nm": 43, "550 nm": 55, "633 nm": 68, "650 nm": 70}, "permittivity_at_633_nm": {"ε1": -10, "ε2": 10}, "interband_ε2": {"0.5 eV": 75, "0.75 eV": 54, "1 eV": 46, "1.25 eV": 34, "1.5 eV": 21, "2 eV": 9.5, "3 eV": 9.6, "5 eV": 5.4}, "plasmonic_quality_−ε1/ε2_at_633_nm": 1.0, "colour_CIELAB": {"L*": 80, "a*": 6, "b*": 14, "C*": 15}, "sunlight_absorbed_by_an_opaque_piece_percent": 36, "daylight_through_a_10_nm_film_percent": 43, "width_of_hyperbolic_range_eV": 0.0, "absorption_of_a_small_sphere_in_water_um2_per_um3": {"400 to 700 nm": 26, "700 to 1350 nm": 4.4}, "mean_interband_ε2_from_800_to_2500_nm": 44}, "structure": {"cell": {"a": 3.735, "b": 4.241, "c": 18.327}, "sites": [["Y", "2a", 0, 0, 0], ["Y", "2a", 0, 0, 0.3675], ["Y", "2b", 0, 0.5, 0.1825], ["Pd", "2b", 0, 0.5, 0.6176], ["Cu", "2a", 0, 0, 0.5367], ["Cu", "2a", 0, 0, 0.8224], ["Cu", "2b", 0, 0.5, 0.7526]], "relaxed_in": "r²SCAN", "starting_structure": "a calculated one from the Alexandria database"}, "ground_state": {"method": "r²SCAN", "program": "dft", "energy_above_hull_meV_per_atom": 58, "magnetic_order": "none"}, "notes_on_the_results": {"notes": ["The free electrons' plasma energy is 3.84 eV (3.6 along a, 4.3 along b and 3.6 along c). The plasmon is given for light polarised along b, where the crystal conducts best. With the transitions between bands, the lowest plasmon lies at 6.09 eV, where that polarisation's ε₁ rises through zero and ε₂, with the free electrons' part, is 3.2. With such a loss a zero counts only if its width is under a fifth of its energy, and this one's width is 1.03 eV. By axis, the lowest plasmons are: none under 8 eV (a zero at 2.85 eV is too damped) along a, 6.09 eV along b and none under 8 eV along c.", "For light polarised along b, the ε₂ of the transitions between bands is already over 1 at 0.3 eV, the lowest energy that is looked at, so no onset is given. A clear window, in which it stays under 1 just above the plasmon, is looked for only where the plasmon lies under 5 eV.", "At 633 nm, by axis, ε is −9.0 + 12i along a, −8.5 + 9.1i along b and −14 + 9.7i along c. Depending on the polarisation, it reflects 64% along a, 65% along b and 76% along c, a contrast of 11 points by the unrounded values.", "The absorption of a small sphere of it in water has no strong, clear peak between 0.5 and 5 eV, but rises to 91 μm² per μm³ by 5 eV. The sphere's plasmon needs ε₁ near −3.5 and a small ε₂.", "From 2.86 eV to 3.29 eV, ε₁ is negative for one polarisation and positive for another, and that is the widest of several such stretches. But to count as hyperbolic it has to be larger in size than ε₂ in both, and no such range is 0.05 eV wide. Within that stretch it comes nearest at 3.00 eV, where ε is 0.32 + 8.7i along a, −2.6 + 10i along b and −2.0 + 9.7i along c."]}, "run_times": {"this_property": ["r²SCAN single point with independent-particle optics (7 atoms, 400 k-points, 117 bands, k·p interpolation between the k-points): 2.9 min on 4 vCPUs (Intel Xeon)."]}}